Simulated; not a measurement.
{"material": "amorphous SiO₂/largely crystalline HfO₂ with an oxide layer of B", "family": "dipole layers between amorphous silica and largely crystalline hafnia", "design": {"dopant": "B", "codopant": null, "share": 50}, "added_cations_1e14_per_cm2": {"B": 7.26}, "method": "Learned potentials made this structure. NEP89 quenched the two films, and PET-MAD relaxed them, and then, with every mass set to 25 u, melted the middle of the stack at 5000 K, held it at 3200 K for 4.5 ps, cooled it to 1400 K in 9 ps and then to 100 K, and relaxed it. r²SCAN at 500 eV (PAW, Γ point, dipole correction) then relaxed it for up to 12 steps, towards 0.12 eV/Å. Atoms tagged 0 stayed where the potentials put them, and those tagged 2 moved as one body. A threshold shift is the vacuum step of a blank, which is the same stack with a layer of HfO₂, less this stack's.", "check_against_measurements": "This method missed its check: for six elements, differences between mean shifts were 0.32 V off, where 0.25 was allowed and predicting no change gives 0.44. That supports a large change's direction, and not its size. The other quantities are unchecked. No measured shift was compared for B.", "limits": "There is no silicon channel, gate metal or fixed charge, and the layer was put at the interface by hand. The potentials have no explicit long-range electrostatics. PET-MAD's energies favour large dipoles more than r²SCAN's do, so it probably exaggerates differences between layers. The slab's free faces can set its gap.", "note": "This is one small glass. Its step scatters by about 0.8 V from glass to glass, so only the mean of many is a prediction. A state's shares are as the DFT code divides it among the atoms, and another division would give other shares.", "caution": "Some of these results are doubtful; see the notes after them.", "zero_of_the_shifts": "The blank only adds HfO₂ to HfO₂, which should shift nothing, yet its vacuum step lies 0.26 ± 0.05 V from that of the stack with no layer, for an unknown cause. So the zero of these shifts is unsure by about that much, and those from the blank were mostly more negative than the measured ones. This layer's mean shift is negative from the blank and positive from the stack with no layer, so the calculation doesn't show which way it moves a threshold.", "threshold_shift_of_all_cells_V": {"mean": -0.07, "standard_error": 0.08, "cells": 127, "mean_from_the_stack_with_no_layer": 0.189}, "r2SCAN": {"vacuum_step_hafnia_less_silica_eV": -1.586, "slab_gap_eV": 4.112, "highest_filled_state_shares": {"Si": 0.0, "O": 0.95, "Hf": 0.05, "B": 0.0}, "lowest_empty_state_shares": {"Si": 0.0, "O": 0.46, "Hf": 0.54, "B": 0.0}, "threshold_shift_V": 0.046, "largest_force_left_eV_per_angstrom": 0.06, "dopants": {"B": {"effective_coordination_number": 2.84, "oxygen_bond_angstrom": 1.355, "share_of_its_oxygens_on_Si": 0.29, "share_of_its_oxygens_on_Hf": 0.71}}, "Si_O_Si_bridges": 44, "oxygens_on_one_Si": 8, "O_O_bonds": 0}, "structure_from_the_learned_potentials": {"cell_angstrom": [10.5, 10.5, 29.0], "elements": "Si O Si O O O O Si Si Si O Si Si O O O O O Si O O O Si Si O O Si O O Si Si O Si O O O O O Si O O Si O O O O O Si Si O O O O Si Si O O O O O O Si Si O O O O Si O Si O O O Hf Hf O Hf Hf O Hf Hf O O O O O O O O O Hf Hf Hf O O O O O O O Hf Hf Hf Hf O O O O Hf O O O Hf O O Hf O O O O O Hf O O O O O Hf O O O O Hf O Hf Hf Hf Hf O O O O O Hf O O B O O B O O B O O O B B O O O B B B", "tags": "11111001000011011001110101010110000100111000010100101100000111001011101122211121121121111122211112121112121211111212221211212212111211111211122111111111111111111111", "positions_angstrom": [[6.386, 6.915, 9.748], [9.993, 0.3, 12.862], [1.094, 3.584, 10.713], [3.63, 0.869, 12.178], [7.209, 0.224, 10.045], [4.228, 0.771, 6.177], [3.615, 0.023, 8.532], [0.032, 6.456, 10.412], [8.544, 1.323, 6.293], [1.654, 8.799, 6.798], [7.317, 7.693, 6.274], [6.32, 3.353, 6.329], [7.847, 5.864, 11.899], [6.804, 3.022, 10.387], [10.498, 6.438, 8.719], [6.53, 5.86, 10.953], [9.027, 6.515, 11.01], [3.289, 8.769, 6.628], [4.272, 9.977, 7.147], [6.995, 8.273, 10.292], [2.934, 8.821, 12.261], [7.459, 6.628, 13.257], [1.027, 1.058, 6.009], [5.602, 3.016, 9.32], [3.034, 5.487, 8.194], [4.436, 2.081, 9.942], [7.544, 6.204, 6.917], [0.848, 7.621, 11.238], [8.376, 9.32, 8.158], [3.2, 1.751, 10.93], [7.192, 3.013, 11.952], [3.107, 3.1, 7.303], [0.102, 6.146, 7.139], [7.594, 2.522, 5.745], [7.888, 10.376, 5.877], [8.156, 1.731, 12.103], [9.104, 5.886, 6.61], [1.35, 9.315, 8.339], [4.066, 9.902, 12.646], [9.696, 0.361, 10.194], [0.612, 5.072, 11.024], [2.081, 4.222, 7.839], [1.308, 1.248, 7.614], [0.946, 4.78, 6.831], [2.177, 1.953, 5.23], [10.478, 2.575, 11.305], [8.712, 1.345, 7.938], [6.918, 9.586, 11.192], [7.343, 9.203, 6.878], [6.665, 4.953, 6.337], [5.934, 2.88, 12.968], [1.139, 9.95, 5.75], [5.484, 9.642, 11.901], [4.02, 5.698, 9.456], [8.544, 0.18, 9.062], [5.803, 9.532, 7.269], [6.145, 2.661, 7.808], [0.892, 7.412, 6.489], [7.179, 6.339, 8.496], [8.101, 4.309, 12.298], [1.321, 3.572, 9.112], [9.612, 1.263, 11.563], [2.012, 0.276, 8.726], [4.918, 3.121, 5.492], [3.36, 5.693, 10.915], [10.025, 1.533, 5.648], [1.984, 0.917, 10.188], [1.738, 7.766, 12.644], [5.057, 4.506, 9.223], [3.613, 2.255, 6.003], [4.833, 7.092, 9.316], [1.449, 1.034, 14.65], [2.072, 9.678, 21.921], [9.078, 8.007, 23.051], [0.339, 5.57, 21.442], [2.406, 9.862, 18.633], [9.065, 2.59, 20.8], [10.163, 0.734, 15.307], [9.087, 4.581, 21.948], [5.264, 3.45, 17.119], [5.928, 6.112, 14.376], [7.329, 6.762, 23.179], [5.536, 2.126, 18.8], [7.238, 1.18, 20.662], [5.576, 1.615, 22.625], [4.965, 7.753, 14.779], [8.796, 2.216, 15.447], [3.891, 1.923, 16.79], [2.027, 1.997, 18.96], [4.582, 9.389, 16.478], [3.819, 0.279, 22.458], [7.32, 0.279, 22.469], [5.575, 8.015, 23.044], [1.489, 7.543, 17.137], [3.822, 3.702, 20.415], [0.609, 1.856, 16.965], [10.43, 9.877, 16.806], [3.83, 9.201, 23.761], [0.18, 8.995, 19.43], [9.079, 1.611, 22.641], [0.069, 7.952, 15.839], [2.402, 2.567, 15.369], [3.776, 0.843, 18.547], [3.839, 5.574, 21.441], [5.127, 5.158, 18.074], [2.078, 1.615, 22.623], [9.762, 4.396, 17.369], [2.067, 7.108, 21.244], [7.233, 0.541, 18.698], [3.843, 1.176, 20.612], [7.89, 9.26, 18.978], [9.117, 1.476, 18.931], [2.115, 2.688, 20.935], [5.589, 4.587, 21.938], [0.358, 3.662, 20.188], [0.318, 0.277, 22.468], [5.569, 7.107, 21.239], [3.828, 6.76, 23.182], [7.226, 1.051, 16.773], [0.324, 9.197, 23.769], [7.297, 3.388, 16.998], [8.103, 5.424, 17.448], [7.318, 9.2, 23.77], [2.486, 3.126, 11.412], [2.088, 4.585, 21.94], [0.329, 6.756, 23.188], [7.359, 3.638, 20.415], [7.344, 5.571, 21.441], [0.377, 6.328, 19.498], [7.748, 6.068, 19.343], [3.781, 2.789, 14.021], [5.577, 9.68, 21.909], [9.06, 7.744, 19.265], [5.087, 7.538, 17.91], [0.871, 3.586, 17.985], [0.492, 0.39, 18.612], [5.585, 2.737, 20.897], [2.074, 8.01, 23.05], [10.273, 5.992, 15.045], [9.167, 9.484, 14.561], [0.392, 1.12, 20.661], [9.081, 7.104, 21.243], [9.072, 9.674, 21.924], [1.803, 7.742, 19.079], [4.277, 9.964, 14.257], [2.356, 4.067, 16.855], [9.027, 9.823, 13.245], [5.473, 3.987, 15.085], [6.946, 5.99, 16.032], [4.591, 6.374, 18.446], [9.177, 7.204, 17.289], [3.538, 6.423, 19.335], [5.012, 8.874, 17.671], [4.609, 5.411, 12.977], [0.924, 3.824, 14.506], [0.989, 8.192, 14.021], [4.607, 8.991, 15.15], [5.041, 3.243, 13.958], [2.449, 6.336, 12.976], [5.303, 9.889, 18.58], [8.057, 9.464, 12.365], [3.511, 5.781, 12.294], [0.355, 4.914, 14.778], [7.823, 2.217, 16.371]]}, "structure_after_r2SCAN": {"cell_angstrom": [10.5, 10.5, 29.0], "elements": "Si O Si O O O O Si Si Si O Si Si O O O O O Si O O O Si Si O O Si O O Si Si O Si O O O O O Si O O Si O O O O O Si Si O O O O Si Si O O O O O O Si Si O O O O Si O Si O O O Hf Hf O Hf Hf O Hf Hf O O O O O O O O O Hf Hf Hf O O O O O O O Hf Hf Hf Hf O O O O Hf O O O Hf O O Hf O O O O O Hf O O O O O Hf O O O O Hf O Hf Hf Hf Hf O O O O O Hf O O B O O B O O B O O O B B O O O B B B", "tags": "11111001000011011001110101010110000100111000010100101100000111001011101122211121121121111122211112121112121211111212221211212212111211111211122111111111111111111111", "positions_angstrom": [[6.384, 6.936, 9.73], [10.078, 0.308, 12.775], [1.129, 3.63, 10.7], [3.686, 0.908, 12.128], [7.228, 0.255, 10.044], [4.228, 0.771, 6.177], [3.615, 0.023, 8.532], [0.096, 6.497, 10.373], [8.544, 1.323, 6.293], [1.654, 8.799, 6.798], [7.317, 7.693, 6.274], [6.32, 3.353, 6.329], [7.948, 5.935, 11.812], [6.944, 3.082, 10.267], [10.498, 6.438, 8.719], [6.603, 5.871, 10.911], [9.102, 6.66, 10.96], [3.289, 8.769, 6.628], [4.272, 9.977, 7.147], [6.938, 8.311, 10.277], [3.131, 8.824, 12.056], [7.539, 6.73, 13.137], [1.027, 1.058, 6.009], [5.655, 3.046, 9.309], [3.034, 5.487, 8.194], [4.506, 2.1, 9.939], [7.544, 6.204, 6.917], [0.986, 7.666, 11.092], [8.376, 9.32, 8.158], [3.24, 1.79, 10.891], [7.361, 3.1, 11.821], [3.107, 3.1, 7.303], [0.102, 6.146, 7.139], [7.594, 2.522, 5.745], [7.888, 10.376, 5.877], [8.238, 1.767, 12.026], [9.104, 5.886, 6.61], [1.35, 9.315, 8.339], [4.134, 9.958, 12.6], [9.742, 0.354, 10.145], [0.625, 5.109, 11.029], [2.081, 4.222, 7.839], [1.308, 1.248, 7.614], [0.946, 4.78, 6.831], [2.177, 1.953, 5.23], [10.543, 2.592, 11.276], [8.712, 1.345, 7.938], [6.973, 9.612, 11.188], [7.343, 9.203, 6.878], [6.665, 4.953, 6.337], [6.092, 3.03, 12.801], [1.139, 9.95, 5.75], [5.625, 9.746, 12.022], [4.037, 5.707, 9.425], [8.544, 0.18, 9.062], [5.803, 9.532, 7.269], [6.145, 2.661, 7.808], [0.892, 7.412, 6.489], [7.179, 6.339, 8.496], [8.29, 4.385, 12.159], [1.308, 3.591, 9.101], [9.683, 1.279, 11.493], [2.012, 0.276, 8.726], [4.918, 3.121, 5.492], [3.361, 5.695, 10.872], [10.025, 1.533, 5.648], [2.012, 0.95, 10.175], [1.888, 7.846, 12.464], [5.084, 4.525, 9.22], [3.613, 2.255, 6.003], [4.834, 7.106, 9.298], [1.665, 1.102, 14.279], [2.467, 9.646, 21.542], [9.473, 7.975, 22.672], [0.734, 5.538, 21.064], [2.772, 9.832, 18.313], [9.452, 2.578, 20.449], [10.427, 0.76, 15.016], [9.482, 4.549, 21.57], [5.495, 3.486, 16.84], [6.027, 6.244, 14.265], [7.724, 6.73, 22.8], [5.89, 2.116, 18.418], [7.636, 1.172, 20.295], [5.971, 1.583, 22.246], [5.041, 7.858, 14.734], [9.112, 2.294, 15.067], [4.203, 1.928, 16.425], [2.412, 1.956, 18.576], [4.773, 9.511, 16.427], [4.214, 0.247, 22.079], [7.715, 0.247, 22.091], [5.97, 7.983, 22.666], [1.806, 7.551, 16.787], [4.216, 3.681, 20.025], [0.933, 1.893, 16.613], [10.778, 9.901, 16.518], [4.225, 9.169, 23.382], [0.566, 8.97, 19.102], [9.474, 1.579, 22.262], [0.309, 7.994, 15.573], [2.611, 2.591, 15.099], [4.154, 0.787, 18.13], [4.234, 5.542, 21.062], [5.599, 5.199, 17.822], [2.472, 1.583, 22.244], [10.072, 4.414, 16.989], [2.462, 7.076, 20.866], [7.656, 0.555, 18.334], [4.228, 1.147, 20.232], [8.352, 9.294, 18.583], [9.521, 1.534, 18.572], [2.524, 2.642, 20.549], [5.984, 4.555, 21.559], [0.75, 3.645, 19.827], [0.712, 0.245, 22.089], [5.964, 7.075, 20.86], [4.223, 6.728, 22.803], [7.645, 1.036, 16.408], [0.719, 9.165, 23.391], [7.54, 3.394, 16.588], [8.369, 5.39, 17.129], [7.713, 9.168, 23.391], [2.537, 3.174, 11.359], [2.483, 4.553, 21.561], [0.724, 6.724, 22.809], [7.747, 3.614, 20.026], [7.738, 5.539, 21.062], [0.763, 6.289, 19.12], [8.114, 6.061, 19.019], [3.933, 2.971, 13.748], [5.972, 9.648, 21.53], [9.446, 7.728, 18.908], [5.546, 7.583, 17.654], [1.156, 3.613, 17.677], [0.877, 0.373, 18.277], [5.973, 2.703, 20.518], [2.469, 7.978, 22.671], [10.487, 6.092, 14.629], [9.31, 9.444, 14.447], [0.778, 1.109, 20.302], [9.476, 7.072, 20.864], [9.467, 9.642, 21.545], [2.18, 7.731, 18.708], [4.202, 10.015, 14.227], [2.716, 4.079, 16.639], [9.135, 9.797, 13.151], [5.603, 4.153, 14.882], [7.22, 6.081, 15.78], [5.038, 6.411, 18.156], [9.474, 7.163, 16.966], [3.936, 6.444, 18.973], [5.406, 8.916, 17.515], [4.701, 5.514, 12.879], [1.195, 3.915, 14.281], [1.158, 8.401, 13.786], [4.662, 9.086, 15.098], [5.179, 3.441, 13.729], [2.527, 6.416, 12.919], [5.763, 9.899, 18.41], [8.183, 9.444, 12.266], [3.572, 5.837, 12.23], [0.602, 5.012, 14.448], [8.132, 2.251, 15.986]]}, "notes_on_the_results": {"known_limit": "The melt's height was fixed by an assumed volume for each oxide, mostly near its crystal's, so the added thickness largely repeats that input, and says little about which volumes suit a glass. Also, the blank's own HfO₂ opens about two Si–O–Si bridges a cell, and leaves about four more oxygens on one Si, so a gain in bridges against the blank needn't mean that a layer makes any. "}, "run_times": ["melt and quench of 2 cells with the learned potential PET-MAD, 64 runs (164 atoms): 2,351 to 4,803 s each on 4 vCPUs (AMD EPYC, Intel Xeon).", "r²SCAN relaxation, 128 runs (164 atoms): 96 to 655 s each on 16 vCPUs (AMD EPYC, Intel Xeon).", "HSE06 single point, 4 runs (164 atoms): 414 to 902 s each on 16 vCPUs (AMD EPYC, Intel Xeon)."]}